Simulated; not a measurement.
{"formula": "EuI2", "space_group": "Pnma", "property": "effective masses", "method": {"name": "r²SCAN+rVV10 without spin–orbit coupling or phonons, as the bare bands' conductivity masses, averaged over each edge's carriers at 300 K", "program": "The DFT code and BoltzTraP2 26.3.1"}, "notes": ["A carrier's mass is the harmonic mean over directions.", "The distance to the next band is the least at one k-point, among the states within 0.1 eV of the edge.", "A density-of-states mass is that of one band with both spins which would hold as many carriers.", "Spin–orbit coupling on its heavy atoms can change the masses markedly.", "The moments are held in their order, which a real crystal may have lost at 300 K. Another order, even of nearly the same energy, can halve or double a heavy mass.", "Values are capped at 50 mₑ. A heavier mass is only rough, and the interpolation's noise can make it far too light.", "r²SCAN+rVV10 puts europium's filled 4f states too high, so the holes here may be theirs where a real crystal's aren't.", "The remaining notes are on the crystal's structure and ground state.", "r²SCAN can make the volume of a compound of divalent Eu 5% too small.", "r²SCAN puts europium's filled 4f states too high, so the real gap may be much wider than r²SCAN's.", "With spin–orbit coupling a gap in r²SCAN+rVV10 is usually too narrow, so it needn't be nearer the real one than the gap without.", "r²SCAN+rVV10 can choose the wrong magnetic order, or give one to a crystal that really has none."], "caution": "Some of these results are doubtful; see the notes after them.", "values": {"electron_mass_mₑ": 0.79, "electron_masses_by_direction_mₑ": {"along b": 0.6, "along c": 0.88, "along a": 0.99}, "electron_density_of_states_mass_mₑ": 0.49, "effective_density_of_conduction_states_at_300_K_per_cm3": 8.5e+18, "conduction_bottom_at": "Γ", "distance_to_the_next_conduction_band_of_its_spin_eV": 0.1, "distance_to_the_conduction_bottom_of_the_other_spin_eV": 0.5, "hole_mass_mₑ": "over 50", "hole_masses_by_direction_mₑ": {"along b": 46, "along c": "over 50", "along a": "over 50"}, "hole_density_of_states_mass_mₑ": 22, "effective_density_of_valence_states_at_300_K_per_cm3": 2.6e+21, "valence_top_at": "Γ", "distance_to_the_next_valence_band_of_its_spin_eV": 0.0, "distance_to_the_valence_top_of_the_other_spin_eV": 2.44}, "structure": {"cell": {"a": 12.215, "b": 4.789, "c": 8.337}, "sites": [["Eu", "4c", 0.1729, 0.25, 0.129], ["I", "4c", 0.3815, 0.25, 0.8815], ["I", "4c", 0.3938, 0.25, 0.3712]], "relaxed_in": "r²SCAN+rVV10", "starting_structure": "a measured one from the Crystallography Open Database"}, "ground_state": {"method": "r²SCAN+rVV10", "program": "dft", "energy_above_hull_meV_per_atom": 0, "magnetic_order": "ferromagnetic"}, "notes_on_the_results": {"notes": ["Holes, whose edge lies at Γ: 46.1 mₑ along b, 170 along c and 380 along a, with a harmonic mean of 99. Their density-of-states mass, that of one band with both spins which would hold as many carriers as all their valleys do, is 21.8 mₑ. At the edge's own wavevector, the next band of its spin lies 0.02 eV lower. Among the states within 0.1 eV of the edge, that vertical distance falls to zero. The other spin's edge lies about 2.44 eV lower.", "The gap of these bands, 1.23 eV, is well under HSE06's, 3.26, so their edges may be other states than the real ones, or have other shapes."], "on_the_method": {"known_error": "We have no test on magnets or on bands as narrow as its holes', whose masses depend strongly on the functional, and whose real carriers often hop as small polarons."}}, "run_times": {"this_property": ["r²SCAN+rVV10 single point with band energies, 6 runs (12 atoms, 96 k-points, spin-polarised): from 78 s (bands at 38 k-points) to 10 min (bands at 320 k-points) on 16 vCPUs, summing to 26 min.", "BoltzTraP2, band interpolation and Boltzmann transport (12 atoms, 33 bands, 440 irreducible k-points): 24 s on 4 vCPUs (AMD EPYC).", "Together these used 7.0 vCPU-hours."]}}